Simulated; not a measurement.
{"formula": "FeV3S6", "space_group": "P6_322", "property": "a calculation that gave no result", "of": {"calculation": "small strains"}, "method": {"name": "small strains, for the crystal as relaxed in r²SCAN", "program": "The DFT code for the ground state"}, "notes": ["The remaining notes are on the crystal's structure and ground state.", "Without a U, r²SCAN can turn an insulating sulfide or selenide with moments into a metal, as r²SCAN did GaV₄S₈ in our tests, though most such metals had no gap in HSE06 either.", "r²SCAN can give a metal moments that are too large, or that the real one lacks, and can choose the wrong order."], "caution": "The crystal's structure or ground state is in some doubt; see the notes after the results.", "structure": {"cell": {"a": 5.571, "c": 12.077}, "sites": [["Fe", "2c", "1/3", "2/3", 0.25], ["V", "2a", 0, 0, 0], ["V", "4f", "1/3", "2/3", 0.5033], ["S", "12i", 0.0023, 0.3352, 0.3789]], "relaxed_in": "r²SCAN", "starting_structure": "a guess, made by putting other elements into another crystal's structure, and relaxing or resizing it with learned potentials"}, "ground_state": {"method": "r²SCAN", "program": "dft", "energy_above_hull_meV_per_atom": 59, "magnetic_order": "antiferromagnetic"}, "notes_on_the_results": {"notes": ["A strained cell's electrons did not reach self-consistency.", "The remaining notes are on the crystal's structure and ground state.", "Another structure of this formula, one from the Materials Project in space group R-3, lies 10 meV per atom below the crystal.", "A non-collinear magnetic order, of which none was calculated, is likely to be lower.", "In its magnetic order, a distortion strains the crystal by up to 0.3% and shifts atoms by up to 0.03 Å, which is averaged out in the structure that is given."]}, "run_times": {"this_calculation": ["r²SCAN relaxation in a fixed cell for the elastic constants, 3 runs (40 atoms, 270 k-points, spin-polarised): from 2.1 min (5 steps) to 6.7 min (6 steps) on 16 vCPUs, summing to 15 min.", "r²SCAN relaxation in a fixed cell for the elastic constants, with its SCF unconverged, 4 runs (40 atoms, 270 k-points, spin-polarised): 27 to 80 min each on 16 vCPUs, summing to 3.3 h.", "Together these used 56 vCPU-hours."]}}